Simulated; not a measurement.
{"formula": "Pt7Sb", "space_group": "Fm-3m", "property": "electric field gradients and quadrupole couplings", "method": {"name": "r²SCAN", "program": "dft", "known_error": "In our tests on 74 crystals, 83 quadrupole couplings of various elements lay typically 10% from the measured ones, and within 25% four times in five, though small ones can be far off."}, "notes": ["The gradients are for atoms at rest. Vzz is the tensor's principal value of largest size. A site's number counts its element's sites in the structure's order.", "Spin–orbit coupling is left out, which can move the gradients at and beside Pt and Sb. In our tests it moved some heavy elements' by next to nothing, and Bi's in Bi₂Se₃ by over half."], "structure": {"cell": {"a": 7.985}, "sites": [["Pt", "4a", 0, 0, 0], ["Pt", "24d", 0, 0.25, 0.25], ["Sb", "4b", 0.5, 0.5, 0.5]], "relaxed_in": "r²SCAN", "starting_structure": "a calculated one from the Materials Project"}, "values": {"sites": {"Pt1": {"Vzz_1e21_V_per_m2": 0.0}, "Pt2": {"Vzz_1e21_V_per_m2": null}, "Sb": {"Vzz_1e21_V_per_m2": 0.0}}}, "ground_state": {"method": "r²SCAN", "program": "dft", "energy_above_hull_meV_per_atom": 34, "magnetic_order": "none"}, "notes_on_the_results": {"notes": ["In 10²¹ V/m², Vzz comes out as +17.1 (asymmetry 0.25) at Pt2. That isn't given as a value, since it's what is left of large parts that cancel, on which our codes have disagreed."]}, "run_times": {"this_property": ["r²SCAN single point with electric field gradients, 2 runs (8 atoms): 7 s (11×11×11 k-mesh) and 11 s (15×15×15 k-mesh) on 4 vCPUs (AMD EPYC)."]}}